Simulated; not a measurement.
{"formula": "Sb2Se3", "space_group": "Pnma", "property": "sound speeds, the Debye temperature, and rough estimates of the thermal conductivity", "method": {"name": "Christoffel's equation for sound, starting from the crystal as relaxed in revPBE", "program": "dft", "in_general": "The elastic constants, from strained cells in the ground state's own method, give the speeds and the Debye temperature. Cahill's model gives the conductivity of a glass, and Slack's formula a rough one for the crystal, with no scattering calculated and the anharmonicity guessed from Poisson's ratio. In our test on 51 measured crystals, with r²SCAN's elastic constants, Slack's was typically off by a factor of 2.6, either way. The ground state's own program gives the stresses. Our own scripts fit the elastic constants to them, and apply the published formulas."}, "caution": "Some of these results are doubtful; see the notes after them.", "values": {"longitudinal_sound_speed_of_a_polycrystal_in_km/s": null, "shear_sound_speed_of_a_polycrystal_in_km/s": null, "Debye_mean_of_the_sound_speeds_in_km/s": null, "highest_sound_speed_in_any_direction_in_km/s": null, "lowest_sound_speed_in_any_direction_in_km/s": null, "acoustic_impedance_of_a_polycrystal_in_MRayl": null, "Debye_temperature_from_the_elastic_constants_in_K": null, "least_lattice_thermal_conductivity_at_300_K_by_Cahill's_model_in_W/(m_K)": null, "lattice_thermal_conductivity_at_300_K_by_Slack's_formula_in_W/(m_K)": null}, "structure": {"cell": {"a": 18.098, "b": 4.064, "c": 11.178}, "sites": [["Sb", "4c", 0.0354, 0.25, 0.1555], ["Sb", "4c", 0.4027, 0.25, 0.9595], ["Se", "4c", 0.0312, 0.25, 0.6425], ["Se", "4c", 0.1542, 0.25, 0.312], ["Se", "4c", 0.4017, 0.25, 0.5291]], "relaxed_in": "revPBE", "starting_structure": "a measured one from the Crystallography Open Database"}, "notes_on_the_results": {"notes": ["Sound, from the elastic constants by the DFT code's revPBE: there are no speeds to give.", "Elastic constants in GPa (atoms relaxed under strains of about 1%, x along a and y in the plane of a and b): C₁₁ = 0.7, C₁₂ = 0.4, C₁₃ = 0.7, C₂₂ = 45.7, C₂₃ = 4.6, C₃₃ = 7.6, C₄₄ = 12.8, C₅₅ = 0.4, C₆₆ = −0.1.", "No moduli are given, since the strain ε₆ costs too little to tell whether the crystal is mechanically stable."], "on_the_method": {"caveats": ["Its layers, chains or molecules are all but unbound in this functional, so its volume probably depends on where the relaxation stopped."]}}, "run_times": {"this_calculation": ["revPBE relaxation in a fixed cell for the elastic constants, 7 runs (20 atoms, 72 k-points): from 1.7 min (3 steps) to 4.8 min (7 steps) on 16 vCPUs, summing to 24 min.", "revPBE single point for the elastic constants (20 atoms, 72 k-points): 35 s on 4 vCPUs (AMD EPYC).", "Together these used 6.5 vCPU-hours."]}}